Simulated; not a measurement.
{"formula": "Ta2Fe5AlB2", "space_group": "P4/mbm", "property": "a calculation that gave no result", "of": {"calculation": "magnetocrystalline anisotropy", "settings": {"functional": "r2SCAN", "self-consistent": false}}, "method": {"name": "magnetocrystalline anisotropy, for the crystal as relaxed in r²SCAN", "program": "dft"}, "notes": ["The remaining notes are on the crystal's structure and ground state.", "r²SCAN puts the magnetic metals Cr, Fe and Co too low in energy beside many of their compounds, so one that has been made can seem unstable, most of all where that element is among its competing phases."], "caution": "The crystal's structure or ground state is in some doubt; see the notes after the results.", "structure": {"cell": {"a": 8.608, "c": 2.899}, "sites": [["Ta", "4g", 0.1775, 0.6775, 0], ["Fe", "2c", 0, 0.5, 0.5], ["Fe", "8j", 0.0681, 0.2201, 0.5], ["Al", "2a", 0, 0, 0], ["B", "4g", 0.3785, 0.8785, 0]], "relaxed_in": "r²SCAN", "starting_structure": "a calculated one from the Alexandria database"}, "ground_state": {"method": "r²SCAN", "program": "dft", "energy_above_hull_meV_per_atom": 138, "magnetic_order": "ferromagnetic", "kind_of_order_is_decided_in_this_method": false}, "notes_on_the_results": {"notes": ["The anisotropy is not settled, since in r²SCAN the moments shrink to 0.02 μB or less, from 0.07 in the ground state.", "The remaining notes are on the crystal's structure and ground state.", "The magnetic order is undecided, since the lowest states are too close to rank with confidence. DFT often gives a metal weak moments that the real one lacks, so this one's may not be real."]}, "run_times": {"this_calculation": ["r²SCAN single point with force-theorem magnetic anisotropy, 2 runs (20 atoms, 162 k-points, spin-polarised): 63 to 82 s each on 16 vCPUs (AMD EPYC)."]}}